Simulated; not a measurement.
{"material": "amorphous Ba₀.₆Al₀.₄O₁.₂ on Si", "family": "amorphous insulators on silicon, germanium and other cubic channels", "design": {"channel": "Si", "host": "Ba", "guest": "Al", "share": 0.4, "nitrogen": 0}, "what": "one cell of amorphous Ba₀.₆Al₀.₄O₁.₂", "formula": "Al18Ba27O54", "method": "Quenched from the melt with the learned potential PET-MAD, which also gave the vibrations, and relaxed with its cell in r²SCAN (our DFT code). The gap with vibrations is from one snapshot, so its difference from the gap at rest is noisy. A gap is at Γ. It passes over one filled level for every 20 anions, and up to as many empty ones that are spread over fewer than ten atoms. Our DFT code is version 0.2.0, and VASP is version 6.6.1, in our patched build r10. PET-MAD gives forces in two ways, as the gradient of its energy and by a quicker direct prediction, which needn't agree with it. This cell was quenched with the gradient, and the glasses in the method's own check against measurements with the direct forces. The optical permittivity is from r²SCAN in VASP.", "check_against_measurements": {"summary": "This method failed its check, against internal photoemission from one group on 12 channels and photoemission from seven groups on silicon. Between channels, a change in the insulator's conduction edge over the channel's valence edge was 0.68 eV off (root mean square), where 0.5 was allowed and predicting no change gives 0.70. A change of insulator was 0.69 eV off for electrons, against 0.64, and 0.87 for holes, against 0.92. Without silica, both were about twice as far off as predicting no change. Against internal photoemission, the conduction edges of insulators other than silica lay 0.5 eV too low on silicon, on average, and 0.5 eV too high on germanium. Barriers for holes were 0.7 eV too high on average, and Al₂O₃'s and HfO₂'s on silicon 0.9 to 2.3 eV too high. Nine of the alloy channels weren't compared, SiGe among them. The channel's gap, which the barrier for electrons subtracts, is unchecked, as are the density, the permittivity and the bonds.", "properties": {}}, "caveats": ["By our own rule, a cell is partly crystallised if its cations' strongest Bragg peak is over half a perfect crystal's. Glassy ones have 0.15 to 0.4 of it, and some lie between.", "The hybrid's gaps of these glasses can miss those of real films by about 2 eV either way. Silica's is 9.9 eV against a measured 8.9 (Afanas'ev and Stesmans, 2000)."], "quench_ps": 13.8, "partly_crystallised": false, "density_g_cm3": 4.59, "optical_permittivity_zz": 3.141, "gap_ev": {"r2scan": 3.196, "hse06": 4.099, "dielectric_dependent_pbe0": 5.399, "dielectric_dependent_pbe0_with_vibrations": 5.263}, "cations": {"Al": {"anions_around": 4.0, "median_bond_angstrom": 1.768}, "Ba": {"anions_around": 5.556, "median_bond_angstrom": 2.726}}, "largest_force_left_ev_angstrom": 0.041, "structure_from_learned_potential": {"lattice_angstrom": [[12.289, 0.0, 0.0], [0.0, 12.289, 0.0], [0.0, 0.0, 12.289]], "sites_fractional": [["O", 0.3873, 0.6764, 0.9018], ["Al", 0.9051, 0.886, 0.9787], ["Al", 0.0045, 0.9895, 0.5341], ["O", 0.7985, 0.7974, 0.9387], ["O", 0.9714, 0.8329, 0.0942], ["Ba", 0.2721, 0.028, 0.6058], ["O", 0.6827, 0.6552, 0.517], ["Al", 0.4423, 0.8079, 0.5951], ["Ba", 0.2113, 0.2337, 0.0402], ["O", 0.8969, 0.6168, 0.5607], ["Ba", 0.8601, 0.7144, 0.383], ["O", 0.0134, 0.1627, 0.097], ["Ba", 0.8885, 0.6216, 0.0273], ["O", 0.4234, 0.3122, 0.6376], ["O", 0.9514, 0.5131, 0.8328], ["Al", 0.1737, 0.3633, 0.3649], ["O", 0.1689, 0.2613, 0.2639], ["O", 0.6013, 0.1208, 0.8289], ["Ba", 0.4059, 0.4818, 0.2092], ["O", 0.1228, 0.9341, 0.4714], ["Ba", 0.6916, 0.4759, 0.2322], ["Al", 0.5021, 0.6578, 0.8169], ["O", 0.5072, 0.568, 0.3872], ["O", 0.6983, 0.1391, 0.5085], ["Ba", 0.9395, 0.7824, 0.6875], ["O", 0.5195, 0.0135, 0.171], ["O", 0.011, 0.126, 0.4877], ["O", 0.3039, 0.4358, 0.0301], ["Ba", 0.6632, 0.1553, 0.3038], ["Ba", 0.1668, 0.8821, 0.0347], ["Al", 0.384, 0.7165, 0.0389], ["Ba", 0.529, 0.1431, 0.617], ["O", 0.4806, 0.6625, 0.1251], ["O", 0.6656, 0.7397, 0.3057], ["O", 0.3041, 0.8195, 0.5561], ["O", 0.0685, 0.3458, 0.4658], ["O", 0.261, 0.465, 0.6279], ["Al", 0.7194, 0.7748, 0.8179], ["O", 0.0793, 0.5043, 0.039], ["O", 0.7719, 0.4558, 0.0502], ["O", 0.036, 0.9898, 0.6741], ["Ba", 0.5359, 0.4876, 0.5942], ["Al", 0.9472, 0.1322, 0.9777], ["O", 0.1088, 0.3366, 0.8687], ["Ba", 0.6857, 0.9139, 0.5324], ["Ba", 0.0793, 0.0767, 0.2814], ["Al", 0.0143, 0.2472, 0.8121], ["O", 0.0556, 0.1138, 0.8699], ["Ba", 0.0483, 0.4996, 0.6295], ["Ba", 0.3749, 0.1935, 0.3025], ["O", 0.2076, 0.7521, 0.363], ["Al", 0.1739, 0.8017, 0.4915], ["O", 0.7427, 0.8836, 0.7288], ["O", 0.4071, 0.0627, 0.4453], ["Ba", 0.0944, 0.6502, 0.2275], ["Ba", 0.574, 0.1919, 0.0222], ["O", 0.7939, 0.3061, 0.3024], ["O", 0.8576, 0.0224, 0.978], ["O", 0.1864, 0.4942, 0.3113], ["O", 0.1839, 0.5531, 0.8653], ["Ba", 0.9445, 0.3673, 0.1727], ["Al", 0.0733, 0.234, 0.5585], ["O", 0.7366, 0.453, 0.6237], ["Ba", 0.3525, 0.4199, 0.8189], ["O", 0.3038, 0.3508, 0.4318], ["Al", 0.2979, 0.3357, 0.575], ["O", 0.389, 0.8637, 0.0503], ["Ba", 0.8306, 0.3016, 0.5041], ["Al", 0.2175, 0.5461, 0.0077], ["Ba", 0.303, 0.5874, 0.4624], ["Al", 0.7688, 0.5928, 0.6144], ["Al", 0.3932, 0.0031, 0.1025], ["Al", 0.5882, 0.6827, 0.4115], ["O", 0.5878, 0.7606, 0.8691], ["O", 0.8929, 0.2381, 0.8928], ["O", 0.7597, 0.6562, 0.7456], ["Ba", 0.6218, 0.8092, 0.1173], ["Al", 0.0674, 0.4709, 0.8959], ["O", 0.2209, 0.942, 0.8173], ["O", 0.8925, 0.907, 0.5083], ["Ba", 0.7871, 0.0782, 0.7713], ["O", 0.5096, 0.788, 0.4709], ["O", 0.5379, 0.5207, 0.8052], ["O", 0.2473, 0.6723, 0.0709], ["O", 0.5357, 0.3029, 0.2097], ["Al", 0.086, 0.9856, 0.8061], ["Ba", 0.2393, 0.73, 0.7585], ["O", 0.0108, 0.8854, 0.8776], ["O", 0.2072, 0.2271, 0.6035], ["O", 0.4784, 0.9325, 0.6518], ["Ba", 0.3787, 0.8882, 0.3364], ["O", 0.9892, 0.2644, 0.6732], ["O", 0.448, 0.6955, 0.6847], ["Ba", 0.4737, 0.9516, 0.8525], ["Ba", 0.7501, 0.4404, 0.8445], ["O", 0.1164, 0.7087, 0.5823], ["O", 0.3891, 0.1058, 0.0032], ["O", 0.272, 0.0174, 0.1819], ["O", 0.898, 0.5741, 0.2365]]}, "structure_after_r2scan": {"lattice_angstrom": [[12.916, -0.342, 0.138], [-0.342, 11.822, 0.056], [0.138, 0.056, 11.993]], "sites_fractional": [["O", 0.3885, 0.6678, 0.9157], ["Al", 0.9042, 0.872, 0.9852], ["Al", 0.0075, 0.9813, 0.5366], ["O", 0.8003, 0.7782, 0.9423], ["O", 0.9652, 0.8194, 0.1037], ["Ba", 0.2931, 0.0458, 0.6292], ["O", 0.6849, 0.6444, 0.5102], ["Al", 0.4509, 0.8192, 0.5994], ["Ba", 0.2055, 0.2413, 0.05], ["O", 0.8905, 0.5918, 0.5544], ["Ba", 0.8544, 0.7042, 0.3703], ["O", 0.0166, 0.1465, 0.1063], ["Ba", 0.8858, 0.6075, 0.0339], ["O", 0.4003, 0.2878, 0.6398], ["O", 0.9574, 0.5131, 0.8316], ["Al", 0.1773, 0.3645, 0.3621], ["O", 0.1733, 0.2566, 0.2637], ["O", 0.6319, 0.1536, 0.8216], ["Ba", 0.3989, 0.5049, 0.2065], ["O", 0.137, 0.9487, 0.4988], ["Ba", 0.6785, 0.4616, 0.2412], ["Al", 0.4969, 0.6492, 0.8278], ["O", 0.504, 0.5677, 0.3911], ["O", 0.7198, 0.1171, 0.515], ["Ba", 0.944, 0.7583, 0.6923], ["O", 0.5119, 0.006, 0.1462], ["O", 0.003, 0.1205, 0.4824], ["O", 0.2905, 0.4477, 0.0376], ["Ba", 0.6401, 0.1232, 0.3008], ["Ba", 0.1584, 0.896, 0.0318], ["Al", 0.3685, 0.743, 0.0384], ["Ba", 0.5518, 0.1573, 0.6103], ["O", 0.4476, 0.7172, 0.1499], ["O", 0.6667, 0.7402, 0.2995], ["O", 0.3192, 0.8283, 0.556], ["O", 0.0718, 0.3482, 0.4629], ["O", 0.2631, 0.4647, 0.6297], ["Al", 0.7197, 0.7581, 0.8234], ["O", 0.0764, 0.5069, 0.0425], ["O", 0.7529, 0.4317, 0.0449], ["O", 0.9982, 0.9858, 0.6817], ["Ba", 0.5286, 0.4785, 0.6018], ["Al", 0.9512, 0.1223, 0.9853], ["O", 0.1123, 0.3432, 0.864], ["Ba", 0.7099, 0.9042, 0.5353], ["Ba", 0.0895, 0.062, 0.2874], ["Al", 0.0182, 0.248, 0.8155], ["O", 0.0504, 0.1106, 0.872], ["Ba", 0.0581, 0.5019, 0.6236], ["Ba", 0.3777, 0.2046, 0.2933], ["O", 0.2122, 0.7682, 0.3654], ["Al", 0.1876, 0.8139, 0.5005], ["O", 0.7293, 0.8838, 0.7443], ["O", 0.471, 0.0817, 0.4161], ["Ba", 0.092, 0.6474, 0.2386], ["Ba", 0.5556, 0.2683, 0.9947], ["O", 0.77, 0.2899, 0.2968], ["O", 0.8599, 0.01, 0.9817], ["O", 0.2002, 0.5025, 0.3111], ["O", 0.1812, 0.5651, 0.8654], ["Ba", 0.9163, 0.3448, 0.1597], ["Al", 0.0652, 0.2304, 0.5569], ["O", 0.7183, 0.4311, 0.618], ["Ba", 0.3312, 0.4126, 0.8233], ["O", 0.2989, 0.3505, 0.4308], ["Al", 0.2882, 0.3301, 0.5758], ["O", 0.3681, 0.8896, 0.0058], ["Ba", 0.835, 0.2952, 0.49], ["Al", 0.2105, 0.5577, 0.0109], ["Ba", 0.3105, 0.5973, 0.4665], ["Al", 0.7634, 0.5748, 0.606], ["Al", 0.39, 0.0205, 0.0815], ["Al", 0.5905, 0.6835, 0.4126], ["O", 0.5949, 0.7405, 0.8843], ["O", 0.9071, 0.2419, 0.9093], ["O", 0.7573, 0.6431, 0.7397], ["Ba", 0.6219, 0.8134, 0.1106], ["Al", 0.0682, 0.4774, 0.8963], ["O", 0.1985, 0.9501, 0.7995], ["O", 0.9122, 0.8813, 0.4946], ["Ba", 0.8061, 0.0838, 0.7662], ["O", 0.523, 0.7941, 0.4767], ["O", 0.5178, 0.5052, 0.8123], ["O", 0.236, 0.6923, 0.0703], ["O", 0.5222, 0.3267, 0.1976], ["Al", 0.0695, 0.981, 0.8012], ["Ba", 0.255, 0.7443, 0.7674], ["O", 0.0064, 0.8716, 0.8826], ["O", 0.1902, 0.2216, 0.6048], ["O", 0.4809, 0.9489, 0.6629], ["Ba", 0.3963, 0.8854, 0.3216], ["O", 0.9842, 0.2621, 0.6756], ["O", 0.4545, 0.7027, 0.694], ["Ba", 0.535, 0.9606, 0.8578], ["Ba", 0.7711, 0.4117, 0.8347], ["O", 0.1281, 0.7131, 0.5936], ["O", 0.3897, 0.1439, 0.9987], ["O", 0.28, 0.0235, 0.1763], ["O", 0.8988, 0.5506, 0.2373]]}, "run_times": ["r²SCAN and HSE06 on the channel's crystal in our DFT code (8 atoms): 26 s on 16 vCPUs (Intel Xeon).", "melt and quench of the insulator on the channel with PET-MAD, 10 runs (214 atoms): 569 to 1,355 s each on 16 vCPUs (AMD EPYC, Intel Xeon).", "r²SCAN relaxation of the stack in our DFT code, 10 runs (214 atoms): 150 to 335 s each on 16 vCPUs (AMD EPYC, Intel Xeon).", "melt, quench and vibrations of the glass with PET-MAD, on its energy's gradient, 6 runs (99 atoms): 3,302 to 3,413 s each on 4 vCPUs (AMD EPYC).", "r²SCAN relaxation of the glass in our DFT code, 6 runs (99 atoms): 122 to 548 s each on 16 vCPUs (AMD EPYC).", "levels of the glass in our DFT code, once with HSE06 and twice with dielectric-dependent PBE0, 6 runs (99 atoms): 200 to 406 s each on 16 vCPUs (AMD EPYC)."]}